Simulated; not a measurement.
{"formula": "CaIr2Zn9", "space_group": "I4_1/amd", "property": "orbital make-up of the electronic states", "method": {"name": "r²SCAN, with Löwdin's projections of the states", "program": "our DFT code", "known_error": "In our tests on 61 crystals, our DFT code and VASP agreed within 0.05 eV on a centre and 1 point on a share nine times in ten, but another choice of orbitals often changes a share by 10 to 60% of itself, and typically moves a centre by 0.1 eV, or by 0.3 for an early metal's d and 0.7 for a metal's p."}, "notes": ["Our DFT code projects the states on free atoms' orbitals, made orthogonal by Löwdin's method, and our own script averages over energy, so counts and shares are approximate.", "A shell's centre is the mean energy of the middle 80% of its filled states, over all its element's atoms, and its marks are the means around their 10% and 90% points. Its count includes its share of the bonds, so a formally empty shell has one too.", "In our tests against measurement (in arXiv:1505.05245 and arXiv:2007.11150), r²SCAN put the d states of Zn and Cd 1.6 to 3.2 eV too high.", "Energies are from the Fermi level, and states are counted down to −12 eV, or −17 for Zn 3d. A shell may have gaps between its marks, so its centre is a mean and needn't be a level. Weight in a distant band can pull a mark far out, and the centre too.", "Densities of states are of both spins, and are converged to about 5%, except beside narrow peaks and in dips. Those at the Fermi level are averaged over about 0.1 eV, so beside a steep edge they take in its tail.", "The empty d shell of Ca is projected on for the shares, and not for the counts.", "The d shell of Ca is wide enough to take in part of the neighbours' states, so its weight at the Fermi level can be too high.", "These states are calculated without spin–orbit coupling, which would split Ir 5d."], "caution": "Some of these results are doubtful; see the notes after them.", "values": {"filled_shells": {"Ir 5d": {"electrons_per_atom": 8.7, "centre_eV": -2.61, "lower_mark_eV": -5.4, "upper_mark_eV": -1.1}, "Zn 3d": {"electrons_per_atom": 10.0, "centre_eV": -7.58, "lower_mark_eV": -8.2, "upper_mark_eV": -7.0}}, "states_at_the_fermi_level_per_eV_per_atom": 0.36, "mean_states_per_eV_per_atom_in_ranges_from_the_fermi_level": {"−1.5 to 0 eV": 0.38, "−0.3 to 0 eV": 0.35, "0 to 0.3 eV": 0.39, "0 to 1.5 eV": 0.32}, "shares_at_the_fermi_level_percent": {"Ir 5d": 24, "Ca 3d": 10, "Zn 3d": 2, "the rest": 64}, "states_at_the_fermi_level_per_eV_per_atom_of_its_element": {"Ca 3d": 0.42, "Ir 5d": 0.51, "Zn 3d": 0.01}}, "structure": {"origin_choice": 2, "cell": {"a": 10.455, "c": 6.897}, "sites": [["Ca", "4a", 0, 0.75, 0.125], ["Ir", "8d", 0, 0, 0.5], ["Zn", "4b", 0, 0.25, 0.375], ["Zn", "32i", 0.1219, 0.0414, 0.1831]], "relaxed_in": "r²SCAN", "starting_structure": "a calculated one from the Alexandria database"}, "ground_state": {"method": "r²SCAN", "program": "our DFT code", "energy_above_hull_meV_per_atom": 27, "magnetic_order": "none"}, "notes_on_the_results": {"notes": ["Within 1.5 eV of the Fermi level the density of states, per eV and atom and averaged over about 0.1 eV, is highest (0.68) at the lower end of that range. Within 1.5 eV of the Fermi level it is lowest (0.14) at the upper end of that range.", "The rest of the states lies in shells that aren't named, such as most elements' outer s, or in no orbital, as between the atoms. At the Fermi level it is so large that the named shells are a poor description. Most metals' empty p shells aren't projected on, so their neighbours' counts and shares take in part of that weight."]}, "run_times": {"this_property": ["Our DFT code, r²SCAN single point with density of states, 2 runs (24 atoms, 6×6×6 k-mesh, 12×12×12 k-mesh for the density of states): 2.5 to 2.7 min each on 16 vCPUs (Intel Xeon).", "Of these, the runs added for the analysis of the shells (methods run: r²SCAN) used 40 vCPU-minutes.", "Of these, the runs added for the analysis of the Fermi level (methods run: r²SCAN) used 43 vCPU-minutes.", "A calculation may also rest on runs that weren't added for it."]}}